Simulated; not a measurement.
{"formula": "Mn3CrSn2(PO4)6", "space_group": "P1", "property": "band gap and magnetic moments under pressure", "method": {"name": "r²SCAN+U (U = 1.7 eV on Mn and 1 eV on Cr), from cells of slightly less and more volume with the shape and atoms relaxed, at 0 K", "program": "dft", "known_error": "In our tests of r²SCAN on nine mostly stiff crystals without moments, the gap's dE/d ln V was on average 1.0 eV from the measured one and its dE/dP 7 meV per GPa, though a soft crystal's error per GPa can be many times that, and those tests say nothing of a magnet's slopes."}, "notes": ["The slopes leave out spin–orbit coupling, which can change them.", "The remaining notes are on the crystal's structure and ground state.", "In our tests on oxides, the gap in r²SCAN with a U missed measured ones by 0.5 eV on average, and was about as often too wide as too narrow.", "r²SCAN+U can choose the wrong magnetic order, or give one to a crystal that really has none.", "With a U, an order of the d orbitals can distort a crystal far more than it really does."], "caution": "Some of these results are doubtful; see the notes after them.", "structure": {"cell": {"a": 8.38, "b": 8.437, "c": 8.509, "alpha": 61.65, "beta": 62.1, "gamma": 62.24}, "sites": [["Mn", "1a", 0, 0, 0], ["Mn", "1a", 0.1823, 0.204, 0.1823], ["Mn", "1a", 0.6972, 0.703, 0.6879], ["Cr", "1a", 0.4874, 0.4961, 0.4866], ["Sn", "1a", 0.3411, 0.35, 0.3353], ["Sn", "1a", 0.8441, 0.8541, 0.8411], ["P", "1a", 0.0906, 0.4112, 0.7795], ["P", "1a", 0.3013, 0.8933, 0.5881], ["P", "1a", 0.3999, 0.7935, 0.0929], ["P", "1a", 0.5928, 0.3074, 0.8819], ["P", "1a", 0.7814, 0.1026, 0.4006], ["P", "1a", 0.8908, 0.6027, 0.2918], ["O", "1a", 0.0274, 0.2565, 0.8128], ["O", "1a", 0.0936, 0.4469, 0.2757], ["O", "1a", 0.0973, 0.909, 0.7363], ["O", "1a", 0.1545, 0.3881, 0.9283], ["O", "1a", 0.2456, 0.435, 0.5766], ["O", "1a", 0.2577, 0.8115, 0.0216], ["O", "1a", 0.2877, 0.0969, 0.4379], ["O", "1a", 0.3479, 0.7434, 0.5115], ["O", "1a", 0.3503, 0.9465, 0.1644], ["O", "1a", 0.4249, 0.5876, 0.249], ["O", "1a", 0.4447, 0.2922, 0.0849], ["O", "1a", 0.4505, 0.8508, 0.6676], ["O", "1a", 0.5125, 0.3527, 0.7345], ["O", "1a", 0.576, 0.2567, 0.4267], ["O", "1a", 0.6051, 0.7763, 0.947], ["O", "1a", 0.6728, 0.4581, 0.836], ["O", "1a", 0.7364, 0.5248, 0.3453], ["O", "1a", 0.743, 0.1046, 0.8974], ["O", "1a", 0.7591, 0.9434, 0.6027], ["O", "1a", 0.809, 0.0459, 0.2462], ["O", "1a", 0.8613, 0.6851, 0.4284], ["O", "1a", 0.9062, 0.7491, 0.0867], ["O", "1a", 0.9318, 0.1671, 0.3769], ["O", "1a", 0.9323, 0.6143, 0.7571]], "relaxed_in": "r²SCAN+U (U = 1.7 eV on Mn and 1 eV on Cr)", "starting_structure": "a calculated one from the Alexandria database"}, "values": {"gap_slope_with_pressure_meV_per_GPa": 6.2, "gap_slope_with_log_volume_eV": -0.85, "least_direct_gap_slope_with_log_volume_eV": -0.71, "log_moment_slope_with_log_volume": 0.09, "hydrostatic_bulk_modulus_GPa": 137}, "ground_state": {"method": "r²SCAN+U", "program": "dft", "energy_above_hull_meV_per_atom": 101, "band_gap_eV": 0.58, "band_gap_with_spin_orbit_eV": 0.58, "magnetic_order": "antiferromagnetic"}, "notes_on_the_results": {"notes": ["With 2% less and more volume (steps of 0.02 in ln V), and the shape and atoms relaxed, in the same magnetic order, the pressure changes by +2.83 and −2.65 GPa, which is a bulk modulus of 137 GPa. Each 1% of volume changes a by 0.39%, b by 0.39% and c by 0.45%, and the angles too.", "The r²SCAN+U gap changes by +15 meV when squeezed and by −19 meV when stretched, so dE/d ln V is −0.85 eV and dE/dP is 6.2 meV per GPa.", "The least direct gap changes by +10 meV when squeezed and by −18 meV when stretched, so its dE/d ln V is −0.71 eV and its dE/dP is 5.2 meV per GPa. The two sides differ, so that slope is rough.", "The integral of the spin density's size, which is 0.48 μB per atom, changes by −0.16% when squeezed and by +0.19% when stretched, so d ln m/d ln V is 0.09.", "A slope of under 1 eV in the volume is within the method's error, so even its sign is unsure.", "The remaining notes are on the crystal's structure and ground state.", "The crystal's relaxation began in space group R3 with 36 atoms in the primitive cell, and didn't keep that symmetry."]}, "run_times": {"this_property": ["r²SCAN+U relaxation in a fixed cell, 11 runs (72 atoms, 48 k-points, spin-polarised): from 6.5 min (6 steps) to 20 min (9 steps) on 16 vCPUs, summing to 2.3 h.", "r²SCAN+U single point with band energies, 3 runs (72 atoms, 48 k-points, bands at 47 k-points, spin-polarised): 4.6 to 8.0 min each on 16 vCPUs (Intel Xeon), summing to 19 min.", "Together these used 41 vCPU-hours."]}}